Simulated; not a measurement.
{"formula": "La5GaTe4", "space_group": "I4/m", "property": "Bader charges", "method": {"name": "r²SCAN+rVV10, with Bader's analysis of the density", "program": "our DFT code", "known_error": "In our tests on over 100 crystals, our DFT code's and VASP's mean charges of an element differed by 0.01 e in the median, and by about 0.3 e at most, in perchlorates, where our DFT code's match a calculation with all the electrons."}, "notes": ["A Bader charge is not an oxidation state: in a salt it's usually smaller, and in an alloy it also counts how the atoms share the space.", "Our own script averages the atoms' charges, and gives any maximum of the density on a bond between two like atoms of a non-metal or metalloid to those atoms.", "Electrons between the atoms, as in an electride, count as an atom's unless the density has a maximum there.", "The values leave out spin–orbit coupling."], "values": {"mean_charges_e": {"La": 1.5, "Ga": -1.85, "Te": -1.41}, "mean_basin_volumes_Å3": {"La": 25.0, "Ga": 38.9, "Te": 42.5}}, "structure": {"cell": {"a": 10.19, "c": 6.437}, "sites": [["La", "2a", 0, 0, 0], ["La", "8h", 0.2146, 0.4033, 0], ["Ga", "2b", 0, 0, 0.5], ["Te", "8h", 0.095, 0.6968, 0]], "relaxed_in": "r²SCAN+rVV10", "starting_structure": "a calculated one from the Alexandria database"}, "ground_state": {"method": "r²SCAN+rVV10", "program": "our DFT code", "energy_above_hull_meV_per_atom": 5, "magnetic_order": "none"}, "run_times": {"this_property": ["Our DFT code, r²SCAN+rVV10 single point with Bader charges (10 atoms, 256 k-points): 16 s on 16 vCPUs (AMD EPYC)."]}}